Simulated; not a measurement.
{"material": "amorphous SiO₂/largely crystalline HfO₂ with an oxide layer of 50% Mg and 50% Nb, at 10.9×10¹⁴ cations/cm²", "family": "thinner and thicker dipole layers between amorphous silica and largely crystalline hafnia", "design": {"dopant": "Mg", "codopant": "Nb", "share": 50, "cations": 12}, "added_cations_1e14_per_cm2": {"Mg": 5.44, "Nb": 5.44}, "method": "Learned potentials made this structure. NEP89 quenched the two films, and PET-MAD relaxed them, and then, with every mass set to 25 u, melted the middle of the stack at 5000 K, held it at 3200 K for 4.5 ps, cooled it to 1400 K in 9 ps and then to 100 K, and relaxed it. r²SCAN at 500 eV (PAW, Γ point, dipole correction) then relaxed it for up to 12 steps, towards 0.12 eV/Å. Atoms tagged 0 stayed where the potentials put them, and those tagged 2 moved as one body. The undoped stacks' and crystalline oxides' values were calculated beforehand in the DFT code, with the same PAW files. A threshold shift is the vacuum step of a blank, which is the same stack with a layer of HfO₂, less this stack's. The blank's layer has as many cations as this one. What HSE06 adds to the blank is taken from a blank with eight. No cell was tested for whether bonds still join the silica to the hafnia.", "check_against_measurements": "At this dose the method failed its check. With La, Al and Y, mean shifts from the blank were 0.37 V off, where predicting no shift gives 0.29, though the three came out in the measured order. From the stack with no layer, which wasn't the check's zero, they were 0.20 V off. The measured values were interpolated or scaled from other doses, and the other elements and quantities are unchecked at this one. Measured with Mg alone, in other stacks: −0.2 V (Ritzenthaler et al., ICICDT 2015) and −0.5 V (Sato et al., VLSI Symposium 2008), both at unknown doses. No measured shift was compared for Nb.", "limits": "There is no silicon channel, gate metal or fixed charge, and the layer was put at the interface by hand. The potentials have no explicit long-range electrostatics. PET-MAD's energies favour large dipoles more than r²SCAN's do, so it probably exaggerates differences between layers. The slab's free faces can set its gap. The melt's height is fixed by an assumed volume for each oxide, which the added thickness mostly repeats.", "note": "This is one small glass. Its step scatters from glass to glass by 0.6 to 1.2 V, depending on the layer, so only the mean of many is a prediction. A state's shares are as the DFT code divides it among the atoms, and another division would give other shares.", "zero_of_the_shifts": "The blank only adds HfO₂ to HfO₂, which should shift nothing, yet its vacuum step lies 0.41 ± 0.05 V from that of the stack with no layer, for an unknown cause. So the zero of these shifts is unsure by about that much, and those from the blank were mostly more negative than the measured ones. This layer's mean shift is negative from the blank and positive from the stack with no layer, so the calculation doesn't show which way it moves a threshold.", "threshold_shift_of_all_cells_V": {"mean": -0.16, "standard_error": 0.075, "cells": 128, "mean_from_the_stack_with_no_layer": 0.25}, "r2SCAN": {"vacuum_step_hafnia_less_silica_eV": -2.404, "slab_gap_eV": 2.878, "highest_filled_state_shares": {"O": 0.95, "Si": 0.03, "Hf": 0.0, "Nb": 0.0, "Mg": 0.01}, "lowest_empty_state_shares": {"O": 0.32, "Si": 0.01, "Hf": 0.04, "Nb": 0.63, "Mg": 0.0}, "threshold_shift_V": 1.704, "largest_force_left_eV_per_angstrom": 0.106, "dopants": {"Mg": {"effective_coordination_number": 4.37, "oxygen_bond_angstrom": 2.017, "share_of_its_oxygens_on_Si": 0.47, "share_of_its_oxygens_on_Hf": 0.21}, "Nb": {"effective_coordination_number": 4.78, "oxygen_bond_angstrom": 1.918, "share_of_its_oxygens_on_Si": 0.26, "share_of_its_oxygens_on_Hf": 0.48}}, "Si_O_Si_bridges": 40, "oxygens_on_one_Si": 16, "O_O_bonds": 0}, "structure_from_the_learned_potentials": {"cell_angstrom": [10.5, 10.5, 30.0], "elements": "O O O O O O Si Si O Si Si O Si Si O O O Si O O O O O Si O Si O O O O O O Si O O Si Si Si O Si O O O O Si O O O Si O O Si Si Si O Si O O O Si O Si O O O Si O O O Si O O O Hf O Hf O O Hf O O O O O Hf Hf O O O O O O Hf O Hf O O O O Hf O O O O O O Hf Hf Hf Hf O O Hf O O O Hf Hf O O O Hf O O O Hf Hf Hf O Hf O O O Hf Hf O O Hf O O O O O Hf O O Nb O O Mg Mg Nb Mg Mg Mg Nb Nb O O Nb O O O O O Nb O O O O O Mg O O O O O", "tags": "010010110101110000001111100001100101110110010101000011100010001111111111211221122212122212112112111122211112121122222122212122222121121112112111111111111111111111111111111111111", "positions_angstrom": [[6.141, 8.973, 7.339], [10.495, 5.488, 10.671], [9.391, 1.949, 9.099], [10.166, 5.298, 6.293], [0.782, 7.838, 10.023], [6.963, 2.756, 8.452], [8.331, 3.211, 9.241], [8.478, 9.119, 16.661], [1.742, 6.793, 5.521], [4.691, 8.74, 10.451], [8.683, 5.002, 6.899], [8.714, 0.293, 11.19], [8.895, 3.425, 12.222], [3.676, 0.772, 12.024], [5.403, 3.307, 6.494], [3.148, 7.397, 7.698], [1.824, 9.548, 8.022], [3.17, 6.574, 6.293], [3.683, 3.306, 8.472], [4.172, 9.455, 9.088], [9.802, 10.387, 13.562], [8.404, 2.105, 13.063], [8.743, 7.532, 10.814], [3.516, 3.265, 10.086], [4.271, 7.148, 10.306], [0.199, 6.823, 6.043], [8.494, 9.266, 6.615], [4.538, 7.1, 5.565], [6.724, 8.22, 5.044], [3.916, 1.864, 10.809], [7.136, 10.387, 13.467], [7.877, 6.436, 6.678], [0.592, 8.653, 8.609], [1.947, 3.606, 10.262], [10.077, 9.801, 9.092], [9.02, 0.404, 9.595], [10.28, 7.056, 11.064], [8.518, 0.51, 12.792], [7.638, 0.006, 8.853], [7.201, 7.413, 11.348], [6.29, 8.664, 10.782], [3.407, 5.007, 6.545], [8.854, 4.558, 8.473], [10.465, 3.12, 11.837], [5.357, 8.448, 5.982], [1.79, 5.04, 12.417], [4.016, 9.436, 6.324], [4.925, 9.218, 14.59], [8.147, 7.855, 5.833], [7.968, 3.675, 6.214], [6.979, 1.038, 6.506], [7.304, 10.127, 7.327], [5.699, 0.151, 14.174], [5.142, 5.779, 9.98], [5.35, 3.457, 15.972], [4.506, 4.257, 7.46], [0.11, 7.644, 7.445], [5.345, 5.358, 8.374], [3.48, 1.895, 16.881], [3.329, 9.028, 7.773], [9.567, 7.525, 5.065], [6.842, 2.643, 6.842], [8.058, 3.46, 10.809], [0.041, 7.268, 12.696], [4.022, 9.718, 11.571], [3.644, 6.449, 17.365], [4.421, 4.496, 10.669], [5.869, 0.779, 15.701], [6.588, 6.067, 10.639], [0.918, 4.292, 11.266], [2.25, 0.928, 12.659], [4.793, 1.073, 13.231], [10.338, 3.627, 24.954], [0.253, 6.576, 17.274], [10.353, 7.867, 21.23], [10.336, 10.318, 23.429], [5.086, 9.2, 23.142], [6.897, 5.678, 21.09], [4.874, 6.74, 20.834], [5.085, 6.478, 22.942], [5.087, 3.948, 23.132], [6.834, 3.628, 24.952], [5.232, 0.365, 18.866], [8.586, 9.203, 23.136], [3.214, 9.108, 19.408], [6.836, 5.066, 23.422], [10.338, 6.434, 24.894], [10.334, 1.184, 24.906], [6.697, 2.619, 20.987], [1.585, 9.198, 23.137], [10.398, 5.246, 21.318], [5.404, 8.514, 20.15], [1.585, 7.726, 24.526], [9.76, 8.545, 17.55], [5.041, 1.416, 20.811], [8.587, 3.953, 23.14], [10.5, 2.575, 20.883], [3.546, 4.849, 17.595], [1.62, 9.382, 14.979], [6.911, 9.58, 19.434], [5.094, 1.227, 22.945], [8.586, 6.48, 22.94], [3.333, 8.874, 24.956], [3.884, 7.186, 18.78], [10.439, 6.66, 15.197], [4.986, 5.105, 19.669], [6.629, 3.949, 19.408], [1.586, 2.479, 24.531], [8.788, 6.476, 20.808], [5.085, 7.727, 24.529], [7.108, 5.178, 17.84], [10.118, 2.15, 18.148], [10.338, 5.064, 23.423], [3.336, 6.431, 24.898], [1.59, 6.475, 22.94], [10.334, 8.875, 24.953], [3.336, 10.312, 23.428], [10.188, 9.247, 19.73], [6.835, 6.434, 24.897], [6.836, 8.876, 24.955], [8.587, 1.232, 22.945], [1.623, 1.411, 20.798], [1.588, 3.946, 23.136], [9.744, 6.13, 19.05], [3.337, 3.625, 24.953], [3.337, 5.064, 23.423], [8.585, 7.73, 24.524], [5.088, 2.48, 24.527], [3.338, 1.183, 24.897], [8.636, 1.731, 20.861], [1.582, 1.226, 22.948], [8.285, 8.254, 19.989], [6.923, 2.523, 17.801], [6.836, 10.318, 23.43], [0.001, 4.052, 19.223], [1.561, 0.102, 19.174], [3.138, 7.888, 21.116], [8.586, 2.48, 24.531], [8.642, 0.298, 19.439], [10.439, 0.067, 21.289], [6.84, 1.185, 24.905], [3.402, 0.065, 21.084], [3.334, 2.694, 21.124], [1.488, 6.712, 20.852], [2.786, 7.198, 14.121], [8.355, 8.328, 15.259], [5.295, 1.616, 17.293], [4.578, 7.067, 16.171], [1.892, 2.798, 19.087], [1.713, 1.395, 17.618], [10.224, 8.596, 14.234], [3.223, 8.622, 15.559], [6.312, 7.646, 14.791], [8.601, 6.344, 13.958], [1.066, 0.639, 14.03], [1.471, 5.947, 14.022], [9.544, 1.927, 16.454], [7.058, 5.813, 15.154], [3.24, 5.33, 21.313], [3.294, 4.101, 19.704], [0.108, 4.623, 17.266], [4.799, 2.781, 19.112], [6.723, 0.139, 21.261], [3.342, 9.426, 17.236], [7.182, 7.365, 12.96], [6.986, 4.341, 16.205], [1.724, 5.274, 19.396], [1.38, 8.087, 19.227], [0.738, 1.619, 15.766], [2.061, 4.592, 15.041], [8.799, 0.225, 16.366], [3.394, 3.69, 16.035], [2.186, 7.031, 16.777], [8.85, 4.725, 13.095], [7.1, 9.097, 17.489], [8.504, 3.298, 15.689], [8.584, 3.647, 19.8]]}, "structure_after_r2SCAN": {"cell_angstrom": [10.5, 10.5, 30.0], "elements": "O O O O O O Si Si O Si Si O Si Si O O O Si O O O O O Si O Si O O O O O O Si O O Si Si Si O Si O O O O Si O O O Si O O Si Si Si O Si O O O Si O Si O O O Si O O O Si O O O Hf O Hf O O Hf O O O O O Hf Hf O O O O O O Hf O Hf O O O O Hf O O O O O O Hf Hf Hf Hf O O Hf O O O Hf Hf O O O Hf O O O Hf Hf Hf O Hf O O O Hf Hf O O Hf O O O O O Hf O O Nb O O Mg Mg Nb Mg Mg Mg Nb Nb O O Nb O O O O O Nb O O O O O Mg O O O O O", "tags": "010010110101110000001111100001100101110110010101000011100010001111111111211221122212122212112112111122211112121122222122212122222121121112112111111111111111111111111111111111111", "positions_angstrom": [[6.141, 8.973, 7.339], [10.61, 5.402, 10.541], [9.391, 1.949, 9.099], [10.166, 5.298, 6.293], [0.864, 7.817, 9.985], [6.963, 2.756, 8.452], [8.334, 3.208, 9.23], [8.705, 9.171, 16.405], [1.742, 6.793, 5.521], [4.793, 8.723, 10.39], [8.683, 5.002, 6.899], [8.752, 0.312, 11.143], [8.944, 3.418, 12.19], [3.898, 0.783, 11.921], [5.403, 3.307, 6.494], [3.148, 7.397, 7.698], [1.824, 9.548, 8.022], [3.17, 6.574, 6.293], [3.683, 3.306, 8.472], [4.172, 9.455, 9.088], [9.988, 10.413, 13.413], [8.493, 2.102, 13.072], [8.832, 7.418, 10.642], [3.6, 3.22, 10.072], [4.324, 7.143, 10.314], [0.199, 6.823, 6.043], [8.494, 9.266, 6.615], [4.538, 7.1, 5.565], [6.724, 8.22, 5.044], [4.151, 1.831, 10.692], [7.31, 10.326, 13.363], [7.877, 6.436, 6.678], [0.592, 8.653, 8.609], [2.019, 3.414, 10.296], [10.077, 9.801, 9.092], [9.029, 0.41, 9.558], [10.36, 6.963, 10.941], [8.656, 0.521, 12.73], [7.638, 0.006, 8.853], [7.294, 7.37, 11.192], [6.408, 8.61, 10.582], [3.407, 5.007, 6.545], [8.854, 4.558, 8.473], [10.503, 3.071, 11.804], [5.357, 8.448, 5.982], [1.854, 4.989, 12.319], [4.016, 9.436, 6.324], [5.097, 9.255, 14.395], [8.147, 7.855, 5.833], [7.968, 3.675, 6.214], [6.979, 1.038, 6.506], [7.304, 10.127, 7.327], [5.884, 0.169, 14.019], [5.163, 5.763, 9.97], [5.594, 3.493, 15.748], [4.506, 4.257, 7.46], [0.11, 7.644, 7.445], [5.345, 5.358, 8.374], [3.698, 1.972, 16.642], [3.329, 9.028, 7.773], [9.567, 7.525, 5.065], [6.842, 2.643, 6.842], [8.074, 3.434, 10.804], [0.113, 7.201, 12.57], [4.243, 9.712, 11.563], [3.918, 6.515, 17.126], [4.428, 4.494, 10.674], [6.097, 0.792, 15.53], [6.628, 6.006, 10.593], [0.982, 4.202, 11.2], [2.473, 0.974, 12.533], [5.012, 1.148, 13.112], [10.583, 3.763, 24.669], [0.542, 6.68, 17.103], [10.601, 7.997, 20.949], [10.581, 10.454, 23.144], [5.332, 9.335, 22.857], [7.146, 5.791, 20.835], [5.12, 6.856, 20.55], [5.331, 6.613, 22.658], [5.332, 4.084, 22.848], [7.08, 3.764, 24.667], [5.464, 0.455, 18.617], [8.831, 9.339, 22.851], [3.467, 9.211, 19.126], [7.082, 5.202, 23.138], [10.584, 6.57, 24.609], [10.579, 1.32, 24.621], [6.939, 2.717, 20.725], [1.831, 9.334, 22.852], [10.643, 5.378, 21.044], [5.649, 8.619, 19.866], [1.831, 7.861, 24.241], [9.991, 8.636, 17.309], [5.288, 1.525, 20.532], [8.832, 4.088, 22.855], [10.749, 2.688, 20.624], [3.821, 4.915, 17.365], [1.812, 9.442, 14.77], [7.152, 9.685, 19.147], [5.339, 1.362, 22.66], [8.832, 6.616, 22.655], [3.579, 9.01, 24.671], [4.121, 7.251, 18.55], [10.695, 6.73, 15.054], [5.238, 5.188, 19.443], [6.88, 4.039, 19.139], [1.832, 2.614, 24.246], [9.02, 6.612, 20.534], [5.331, 7.863, 24.244], [7.327, 5.279, 17.596], [10.365, 2.233, 17.899], [10.584, 5.2, 23.138], [3.582, 6.567, 24.613], [1.836, 6.611, 22.655], [10.58, 9.011, 24.668], [3.582, 10.448, 23.143], [10.431, 9.36, 19.445], [7.081, 6.57, 24.612], [7.082, 9.012, 24.67], [8.833, 1.368, 22.66], [1.864, 1.526, 20.517], [1.834, 4.081, 22.851], [9.939, 6.215, 18.796], [3.583, 3.761, 24.668], [3.583, 5.2, 23.138], [8.831, 7.866, 24.24], [5.333, 2.616, 24.242], [3.584, 1.319, 24.612], [8.884, 1.827, 20.572], [1.828, 1.361, 22.663], [8.523, 8.373, 19.726], [7.171, 2.599, 17.559], [7.082, 10.454, 23.145], [0.233, 4.152, 18.961], [1.798, 0.195, 18.908], [3.375, 8.014, 20.842], [8.832, 2.616, 24.246], [8.879, 0.402, 19.143], [10.668, 0.196, 21.006], [7.086, 1.321, 24.62], [3.64, 0.19, 20.813], [3.579, 2.82, 20.86], [1.734, 6.837, 20.571], [2.998, 7.252, 13.898], [8.603, 8.345, 15.028], [5.517, 1.721, 17.044], [4.844, 7.121, 15.936], [2.135, 2.902, 18.827], [1.925, 1.505, 17.352], [10.47, 8.631, 14.042], [3.41, 8.662, 15.316], [6.482, 7.689, 14.602], [8.803, 6.452, 13.751], [1.221, 0.708, 13.83], [1.666, 5.99, 13.875], [9.742, 1.988, 16.224], [7.25, 5.887, 14.947], [3.469, 5.455, 21.034], [3.535, 4.217, 19.439], [0.377, 4.73, 17.043], [5.034, 2.878, 18.851], [6.981, 0.244, 20.984], [3.582, 9.475, 16.999], [7.308, 7.403, 12.796], [7.227, 4.418, 15.97], [1.963, 5.4, 19.109], [1.606, 8.164, 18.916], [0.934, 1.703, 15.53], [2.275, 4.662, 14.905], [9.007, 0.278, 16.114], [3.655, 3.757, 15.794], [2.467, 7.092, 16.535], [8.926, 4.751, 13.005], [7.324, 9.137, 17.224], [8.79, 3.442, 15.516], [8.827, 3.722, 19.532]]}, "run_times": ["melt and quench of 2 cells with the learned potential PET-MAD, 64 runs (177 atoms): 2,523 to 6,088 s each on 4 vCPUs (AMD EPYC, Intel Xeon).", "r²SCAN relaxation, 128 runs (177 atoms): 108 to 919 s each on 16 vCPUs (AMD EPYC, Intel Xeon).", "HSE06 single point, 4 runs (177 atoms): 481 to 632 s each on 16 vCPUs (AMD EPYC)."]}